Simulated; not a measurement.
{"formula": "SnTeI6", "space_group": "C2/m", "property": "Bader charges", "method": {"name": "r²SCAN+rVV10, with Bader's analysis of the density", "program": "our DFT code", "known_error": "In our tests on over 100 crystals, our DFT code's and VASP's mean charges of an element differed by 0.01 e in the median, and by about 0.3 e at most, in perchlorates, where our DFT code's match a calculation with all the electrons."}, "notes": ["A Bader charge is not an oxidation state: in a salt it's usually smaller, and in an alloy it also counts how the atoms share the space.", "Our own script averages the atoms' charges, and gives any maximum of the density on a bond between two like atoms of a non-metal or metalloid to those atoms.", "Electrons between the atoms, as in an electride, count as an atom's unless the density has a maximum there.", "The values leave out spin–orbit coupling."], "caution": "The crystal's structure or ground state is in some doubt; see the notes after the results.", "values": {"mean_charges_e": {"Sn": 1.08, "Te": 0.64, "I": -0.29}, "mean_basin_volumes_Å3": {"Sn": 21.0, "Te": 26.8, "I": 45.5}}, "structure": {"cell": {"a": 7.378, "b": 12.506, "c": 7.424, "beta": 110.31}, "sites": [["Sn", "2a", 0, 0, 0], ["Te", "2d", 0, 0.5, 0.5], ["I", "4i", 0.2308, 0, 0.7632], ["I", "8j", 0.2372, 0.3282, 0.7458]], "relaxed_in": "r²SCAN+rVV10", "starting_structure": "a calculated one from the Alexandria database"}, "ground_state": {"method": "r²SCAN+rVV10", "program": "our DFT code", "energy_above_hull_meV_per_atom": 45, "magnetic_order": "none"}, "notes_on_the_results": {"notes": ["The remaining notes are on the crystal's structure and ground state.", "The ground state's bands, in r²SCAN+rVV10, touch or overlap only slightly, and that functional can close a real gap."]}, "run_times": {"this_property": ["Our DFT code, r²SCAN+rVV10 single point with Bader charges (8 atoms, 256 k-points): 39 s on 16 vCPUs (Intel Xeon)."]}}